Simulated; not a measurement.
{"molecule": "Mo(NtBu)", "what": "How (tert-butylimido)molybdenum ionises, takes up an electron and breaks into ions, in the gas", "formula": "C4H9MoN", "ligands": {"NtBu": "tert-butylimido"}, "about": "Each species is calculated as one molecule in vacuum, in its lowest form found. Molecules are chosen to fill series, and some have never been made.", "series": ["The ions of M(NtBu), in the gas", "The ions of MoX (X doubly bound), in the gas", "The ions of Mo(NtBu)Hₙ, in the gas", "The ions of Mo(NtBu)Meₙ, in the gas", "The ions of Mo(NtBu)Fₙ, in the gas", "The ions of Mo(NtBu)Clₙ, in the gas", "The ions of Mo(NtBu)Brₙ, in the gas", "The ions of Mo(NtBu)(NH2)ₙ, in the gas", "The ions of Mo(NtBu)(NMe2)ₙ, in the gas", "The ions of Mo(NtBu)(OH)ₙ, in the gas", "Ions by the loss of NtBu from M(NtBu), in the gas", "Ions by the loss of X from MoX (X doubly bound), in the gas", "Ions by the loss of NtBu from Mo(NtBu)Hₙ, in the gas", "Ions by the loss of NtBu from Mo(NtBu)Meₙ, in the gas", "Ions by the loss of NtBu from Mo(NtBu)Fₙ, in the gas", "Ions by the loss of NtBu from Mo(NtBu)Clₙ, in the gas", "Ions by the loss of NtBu from Mo(NtBu)Brₙ, in the gas", "Ions by the loss of NtBu from Mo(NtBu)(NH2)ₙ, in the gas", "Ions by the loss of NtBu from Mo(NtBu)(NMe2)ₙ, in the gas", "Ions by the loss of NtBu from Mo(NtBu)(OH)ₙ, in the gas"], "method": {"program": "PySCF 2.15.1, with density fitting. Our own code converges most of its orbitals, by direct minimisation, moves the atoms, and does some of its sums in a faster order.", "structures": "Relaxed in ωB97X-D3(BJ) and def2-TZVP (def2-SVP on C and H past 12 atoms), with core potentials beyond Kr, and with diffuse s and p functions for an anion. Differences of its forces gave the harmonic vibrations. Hirshfeld's charges and spins rest on spherical, spin-restricted Hartree–Fock atoms in their ground configurations, with fractional fillings.", "search": "A neutral's shapes, conformers and spins were searched with the learned potential OrbMol-v2, and then with DFT. Each ion was relaxed in its likely spins, first in def2-SVP, from the neutral's structure, from forms that the potential proposed and, with up to 8 atoms, from stretched and bent ones. It's the lowest form that any start reached, even if its bonds changed. Other isomers weren't searched for, and may lie lower.", "energies": "Differences of single points on those structures, with all electrons and scalar relativity (X2C), in x2c-TZVPPall with diffuse s, p and d functions (on H, x2c-TZVPall with a diffuse s). Each electronic state is the lowest found in ωB97X-D3(BJ), and the other methods start from it. Open shells are unrestricted, and so is a singlet where that was found to lower it. The main method is ωB97M-V, whose VV10 term is added after convergence, and B2GP-PLYP is a double hybrid. Each species has the spin that is lowest in ωB97M-V, unless all three other functionals put another lower. PBE0, and r²SCAN more so, tend to spread a hole or an extra electron too widely, which makes such ions too stable. An anion counts only if it holds its electron, in ωB97M-V and at its own structure, since the energy of one that doesn't depends on the basis.", "CCSD(T)": "On BHandHLYP's determinant of the same state, in x2c-QZVPPall with diffuse s to f functions (on H, x2c-TZVPPall with diffuse s and p). The empty orbitals are cut to the natural ones with fillings over about 10⁻⁴, and MP2 adds the rest. The valence is correlated, with the outer core of groups 1 to 12 and the filled d shell of groups 13 and 14. It isn't extrapolated to a complete basis.", "shared_terms": "Every method's value includes the same spin–orbit shift, from two-component X2C with Boettger's screening, in a split-valence basis, with 30% exact and 70% non-collinear Slater exchange, whose spin part is scaled where a transition metal's spin would otherwise change. In tests that scaling itself lowered a state by up to 0.14 eV (2% of an ionisation energy), and which states had it isn't recorded. The shift can also miss much of a degenerate level's lowering, which matters most in small radicals of heavy metals. Adiabatic values and thresholds are for 0 K, with the same unscaled zero-point energies. Vertical ones have none. An affinity is positive where the anion lies below the neutral."}, "checks_against_measurements": ["On 24 measured vertical ionisation energies of transition metals' compounds (d⁰ and d¹⁰ halides and oxides, metallocenes and two carbonyls), ωB97M-V is off by a mean of 0.22 eV (2.3%), which passes the limit of 5% that was set beforehand, as do its trends. It had no case like this one, so this counts as unchecked.", "On 23 measured adiabatic ionisation energies of transition metals' compounds (small oxides, carbonyls, Cp compounds and three monofluorides), ωB97M-V is off by a mean of 0.22 eV (2.9%), which passes the limit of 5% that was set beforehand, as do its trends. It had no case like this one, so this counts as unchecked.", "On 36 measured adiabatic electron affinities of transition metals' compounds (mostly oxides and carbonyls, with only two halides), ωB97M-V is off by a mean of 0.20 eV (9.8%), which passes the limit of 12% that was set beforehand, as do its trends. It had no case like this one, so this counts as unchecked.", "On 14 measured vertical detachment energies (two thirds of them of metal halides' closed-shell anions), ωB97M-V is off by a mean of 0.13 eV (2.7%), but that is too few to judge. It gave no value for 1 more. Its mean signed error is -2.0%, and its largest is 0.22 eV. Its differences between related molecules are 17% off, and 5 of the 5 that are clearly not zero have the right sign. The other methods' mean errors are PBE0-D3(BJ) 11.1% on 14, r²SCAN-D4 15.0% on 14, B2GP-PLYP-D3(BJ) 5.4% on 14, CCSD(T) 1.2% on 14.", "On 16 measured thresholds of dissociative ionisation (of halomethanes, three hydrides and three carbonyls), ωB97M-V is off by a mean of 0.25 eV (2.1%), which passes the limit of 3% that was set beforehand, as do its trends. It had no case like this one, so this counts as unchecked.", "Vertical affinities and the other thresholds have no check of their own."], "check_of_the_search": "120 of these molecules, of up to 25 atoms, were drawn at random and calculated again from other starts, with twice the search. Of 63 main-group ones, 59 kept their ionisation energies and adiabatic affinity within 0.05 eV (about 0.5% of an ionisation energy), and in 1 a value changed by over 0.2 eV or only one search found the ion. Of 57 with a transition metal, 54 kept their ionisation energies and adiabatic affinity within 0.05 eV (about 0.5% of an ionisation energy), and in none a value changed by over 0.2 eV or only one search found the ion.", "check_in_a_second_code": "Psi4 1.11 repeated ωB97M-V's single points for 56 small molecules drawn at random, from its own first guess and with no search for the electronic state. Of 99 adiabatic ionisation energies and affinities, 88 agree within 0.02 eV (about 0.2% of an ionisation energy, or 1% of an affinity), and 9 differ by over 0.1 eV. In 8 of those Psi4's total energies are the higher, as they would be if it stopped in a higher state. The median difference is 0.3 meV. ", "doubts": ["Some of these results are doubtful; see the notes after them."], "ionisation": {"vertical_ionisation_energy": {"eV": {"ωB97M-V": 6.01, "PBE0-D3(BJ)": 5.67, "r²SCAN-D4": 5.54, "B2GP-PLYP-D3(BJ)": 6.03, "CCSD(T)": 6.06}, "agreement": "They agree on its sign, and span 0.52 eV (9% of ωB97M-V's).", "of_which_eV": {"spin–orbit": 0.01}}, "adiabatic_ionisation_energy": {"eV": {"ωB97M-V": 5.99, "PBE0-D3(BJ)": 5.66, "r²SCAN-D4": 5.52, "B2GP-PLYP-D3(BJ)": 6.0, "CCSD(T)": 6.04}, "agreement": "They agree on its sign, and span 0.52 eV (9% of ωB97M-V's).", "of_which_eV": {"zero-point": 0.0, "spin–orbit": 0.01}}, "the_ion's_relaxation_from_the_neutral's_structure_in_ωB97M-V_eV": -0.01, "the_orbital_that_is_emptied_in_ωB97M-V": {"percent_on": {"Mo 5s": 78, "Mo 4d": 18}, "rms_radius_Å": 2.0, "without_that_electron_it_is_a": "quartet"}}, "attachment": {"vertical_electron_affinity": {"eV": {"ωB97M-V": 0.46, "PBE0-D3(BJ)": 0.49, "r²SCAN-D4": 0.62, "B2GP-PLYP-D3(BJ)": 0.27, "CCSD(T)": 0.36}, "agreement": "They agree on its sign, and span 0.35 eV (76% of ωB97M-V's).", "of_which_eV": {"spin–orbit": 0.01}}, "adiabatic_electron_affinity": {"eV": {"ωB97M-V": 0.8, "PBE0-D3(BJ)": 0.86, "r²SCAN-D4": 1.02, "B2GP-PLYP-D3(BJ)": 0.62, "CCSD(T)": 0.77}, "agreement": "They agree on its sign, and span 0.40 eV (50% of ωB97M-V's).", "of_which_eV": {"zero-point": 0.05, "spin–orbit": 0.0}}, "anion's_vertical_detachment_energy": {"eV": {"ωB97M-V": 0.96, "PBE0-D3(BJ)": 0.67, "r²SCAN-D4": 0.64, "B2GP-PLYP-D3(BJ)": 0.89, "CCSD(T)": 1.02}, "agreement": "They agree on its sign, and span 0.38 eV (40% of ωB97M-V's).", "of_which_eV": {"spin–orbit": 0.01}}, "the_ion's_relaxation_from_the_neutral's_structure_in_ωB97M-V_eV": -0.31, "the_extra_electron's_orbital_in_the_relaxed_anion_in_ωB97M-V": {"percent_on": {"Mo 5s": 84, "Mo 4d": 10, "beyond the free atoms' filled and partly filled shells": 5}, "rms_radius_Å": 2.5, "without_that_electron_it_is_a": "quintet"}}, "breaking": {"a_threshold_is": "The least energy that an electron has to bring, for two parts at rest in their lowest forms. An ion can appear later than that, since no barrier or rate of breaking is calculated, and attachment happens only at the molecule's resonances, which aren't calculated either. A negative threshold means that the step gives out energy. To break a bond into neutrals or an ion pair, an electron usually has to excite the molecule first, which can take several eV more than the energy given. Only the breaks that are listed were calculated, and another, such as one within a ligand or the loss of H2 or HX, may need less.", "breaks": [{"parts": [{"species": "Mo", "name": "molybdenum atom", "spins": {"Mo": "septet", "Mo⁺": "sextet", "Mo⁻": "sextet"}, "in_ωB97M-V_eV": {"adiabatic ionisation energy": 6.91, "adiabatic electron affinity": 0.62}}, {"species": "NtBu", "name": "tert-butylnitrene", "spins": {"NtBu": "triplet", "NtBu⁺": "doublet", "NtBu⁻": "doublet"}, "in_ωB97M-V_eV": {"adiabatic ionisation energy, to NtBu⁺ (rearranged)": 6.0, "adiabatic electron affinity": 0.28}, "notes": ["NtBu⁺ has 1 stretched or broken C–C bond (2.60 Å) and 1 new C–N contact at a bonding distance (1.42 Å)."]}], "thresholds": [{"bond dissociation energy at 0 K": "Mo(NtBu) → Mo + NtBu", "eV": {"ωB97M-V": 3.33, "PBE0-D3(BJ)": 2.97, "r²SCAN-D4": 2.87, "B2GP-PLYP-D3(BJ)": 3.73, "CCSD(T)": 3.75}, "agreement": "They agree on its sign, and span 0.88 eV (26% of ωB97M-V's).", "of_which_eV": {"zero-point": -0.1, "spin–orbit": 0.02}}, {"dissociative ionisation": "e⁻ + Mo(NtBu) → Mo⁺ + NtBu + 2 e⁻", "eV": {"ωB97M-V": 10.25, "PBE0-D3(BJ)": 10.16, "r²SCAN-D4": 10.34, "B2GP-PLYP-D3(BJ)": 10.7, "CCSD(T)": 10.84}, "agreement": "They agree on its sign, and span 0.68 eV (7% of ωB97M-V's).", "of_which_eV": {"zero-point": -0.1, "spin–orbit": 0.02}, "dissociation_energy_of_Mo(NtBu)⁺_into_these_in_ωB97M-V_eV": 4.26}, {"dissociative ionisation": "e⁻ + Mo(NtBu) → Mo + NtBu⁺ (rearranged) + 2 e⁻", "eV": {"ωB97M-V": 9.34, "PBE0-D3(BJ)": 8.89, "r²SCAN-D4": 8.77, "B2GP-PLYP-D3(BJ)": 9.73, "CCSD(T)": 9.9}, "agreement": "They agree on its sign, and span 1.13 eV (12% of ωB97M-V's).", "of_which_eV": {"zero-point": -0.1, "spin–orbit": 0.02}, "dissociation_energy_of_Mo(NtBu)⁺_into_these_in_ωB97M-V_eV": 3.34}, {"dissociative attachment": "e⁻ + Mo(NtBu) → Mo⁻ + NtBu", "eV": {"ωB97M-V": 2.72, "PBE0-D3(BJ)": 2.62, "r²SCAN-D4": 2.54, "B2GP-PLYP-D3(BJ)": 3.16, "CCSD(T)": 3.05}, "agreement": "They agree on its sign, and span 0.62 eV (23% of ωB97M-V's).", "of_which_eV": {"zero-point": -0.1, "spin–orbit": 0.02}, "dissociation_energy_of_Mo(NtBu)⁻_into_these_in_ωB97M-V_eV": 3.51}, {"dissociative attachment": "e⁻ + Mo(NtBu) → Mo + NtBu⁻", "eV": {"ωB97M-V": 3.05, "PBE0-D3(BJ)": 2.77, "r²SCAN-D4": 2.58, "B2GP-PLYP-D3(BJ)": 3.49, "CCSD(T)": 3.43}, "agreement": "They agree on its sign, and span 0.91 eV (30% of ωB97M-V's).", "of_which_eV": {"zero-point": -0.18, "spin–orbit": 0.02}, "dissociation_energy_of_Mo(NtBu)⁻_into_these_in_ωB97M-V_eV": 3.85}, {"ion pair": "e⁻ + Mo(NtBu) → Mo⁻ + NtBu⁺ (rearranged) + e⁻", "eV": {"ωB97M-V": 8.72, "PBE0-D3(BJ)": 8.54, "r²SCAN-D4": 8.44, "B2GP-PLYP-D3(BJ)": 9.17, "CCSD(T)": 9.2}, "agreement": "They agree on its sign, and span 0.76 eV (9% of ωB97M-V's).", "of_which_eV": {"zero-point": -0.1, "spin–orbit": 0.02}}]}], "notes": ["In ωB97M-V the lowest dissociative ionisation here is e⁻ + Mo(NtBu) → Mo + NtBu⁺ (rearranged) + 2 e⁻, at 9.34 eV. It's the lowest in the other methods too.", "Of the thresholds given, the lowest whose ion keeps its own bonds is e⁻ + Mo(NtBu) → Mo⁺ + NtBu + 2 e⁻, at 10.25 eV.", "In ωB97M-V the lowest dissociative attachment here is e⁻ + Mo(NtBu) → Mo⁻ + NtBu, at 2.72 eV. It's the lowest in the other methods too."]}, "structures": [{"species": "Mo(NtBu)", "spin": "triplet", "⟨S²⟩_in_ωB97M-V": 2.1, "spins_relaxed": ["singlet", "triplet", "quintet"], "electronic_energies_of_other_low_spins_over_this_one_eV": {"quintet": {"ωB97M-V": 0.19, "PBE0-D3(BJ)": -0.17, "r²SCAN-D4": -0.35, "B2GP-PLYP-D3(BJ)": 0.27}, "singlet": {"ωB97M-V": 0.46, "PBE0-D3(BJ)": 0.31, "r²SCAN-D4": 0.06, "B2GP-PLYP-D3(BJ)": 0.09, "note": "This is a mixture of spins (⟨S²⟩ is 1.00 in ωB97M-V), so the pure singlet's gap may differ much. It's probably about twice as large."}}, "starts_relaxed": {"by the learned potential": 58, "by DFT": 3}, "in_ωB97X-D3(BJ)": {"parts": [{"part": "Mo", "count": 1, "Hirshfeld_charge_e": 0.13, "Hirshfeld_spin": 2.15}, {"part": "NtBu", "count": 1, "distances_Å": {"Mo–N": 1.665}, "Hirshfeld_charge_e": -0.13, "Hirshfeld_spin": -0.14}], "zero_point_energy_eV": 3.455, "atoms_Å": "Mo 0.000 0.000 0.000; C 2.809 2.000 1.760; C 1.567 2.498 1.013; C 0.640 3.284 1.946; C 1.957 3.333 -0.211; N 0.838 1.333 0.541; H 2.518 1.370 2.614; H 3.394 2.855 2.136; H 3.447 1.403 1.091; H 1.157 4.179 2.328; H 0.335 2.661 2.800; H -0.266 3.603 1.409; H 1.059 3.652 -0.761; H 2.515 4.229 0.103; H 2.590 2.745 -0.893"}}, {"species": "Mo(NtBu)⁺", "spin": "quartet", "⟨S²⟩_in_ωB97M-V": 3.84, "spins_relaxed": ["doublet", "quartet"], "starts_relaxed": {"by the learned potential": 28, "by DFT": 4}, "in_ωB97X-D3(BJ)": {"parts": [{"part": "Mo", "count": 1, "Hirshfeld_charge_e": 0.86, "Hirshfeld_spin": 3.19}, {"part": "NtBu", "count": 1, "distances_Å": {"Mo–N": 1.662}, "Hirshfeld_charge_e": 0.14, "Hirshfeld_spin": -0.19}], "zero_point_energy_eV": 3.451, "atoms_Å": "Mo 0.000 0.000 0.000; C 2.749 2.055 1.770; C 1.508 2.544 1.014; C 0.539 3.299 1.932; C 1.879 3.366 -0.226; N 0.802 1.353 0.539; H 2.468 1.433 2.632; H 3.306 2.928 2.142; H 3.413 1.479 1.109; H 1.038 4.204 2.309; H 0.248 2.682 2.795; H -0.365 3.607 1.387; H 0.980 3.674 -0.781; H 2.413 4.272 0.094; H 2.539 2.796 -0.896"}}, {"species": "Mo(NtBu)⁻", "spin": "quartet", "⟨S²⟩_in_ωB97M-V": 3.87, "spins_relaxed": ["doublet", "quartet", "sextet"], "electronic_energies_of_other_low_spins_over_this_one_eV": {"sextet": {"ωB97M-V": 0.36, "PBE0-D3(BJ)": 0.1, "r²SCAN-D4": -0.01, "B2GP-PLYP-D3(BJ)": 0.27}, "doublet": {"ωB97M-V": 0.5, "PBE0-D3(BJ)": 0.48, "r²SCAN-D4": 0.4, "B2GP-PLYP-D3(BJ)": 0.33, "note": "This is a mixture of spins (⟨S²⟩ is 1.65 in ωB97M-V), so the pure doublet's gap may differ much."}}, "starts_relaxed": {"by the learned potential": 32, "by DFT": 5}, "in_ωB97X-D3(BJ)": {"parts": [{"part": "Mo", "count": 1, "Hirshfeld_charge_e": -0.45, "Hirshfeld_spin": 2.99}, {"part": "NtBu", "count": 1, "distances_Å": {"Mo–N": 1.755}, "Hirshfeld_charge_e": -0.55, "Hirshfeld_spin": 0.01}], "zero_point_energy_eV": 3.409, "atoms_Å": "Mo 0.000 0.000 0.000; C 1.635 3.029 -2.017; C 0.873 2.841 -0.695; C -0.583 3.312 -0.870; C 1.548 3.665 0.414; N 0.950 1.440 -0.325; H 2.675 2.686 -1.902; H 1.165 2.421 -2.807; H 1.639 4.087 -2.335; H -1.142 3.163 0.067; H -0.631 4.381 -1.151; H -1.081 2.715 -1.650; H 2.588 3.329 0.551; H 1.016 3.514 1.367; H 1.549 4.744 0.173"}}], "notes_on_the_results": {"doubts": ["ωB97M-V is 0.59 eV from CCSD(T) for e⁻ + Mo(NtBu) → Mo⁺ + NtBu + 2 e⁻ (and over 0.35 eV for 4 more thresholds), so the main value is unsure.", "CCSD(T) is unsure, since its triples move it by 0.97 eV for e⁻ + Mo(NtBu) → Mo⁺ + NtBu + 2 e⁻ (and over 0.6 eV for 5 more thresholds).", "The methods disagree on the spin of Mo(NtBu): the quintet is lower in PBE0-D3(BJ) and r²SCAN-D4, by up to 0.35 eV. The relaxed Mo(NtBu) is taken as the triplet in every method.", "In the reference determinant of CCSD(T), Mo(NtBu) is a mixture of spins (⟨S²⟩ is 2.23, against 2.00 for a pure triplet), which makes CCSD(T) and B2GP-PLYP-D3(BJ) less sure.", "In the reference determinant of B2GP-PLYP-D3(BJ), Mo(NtBu)⁺ is a mixture of spins (⟨S²⟩ is 4.16, against 3.75 for a pure quartet), which makes B2GP-PLYP-D3(BJ) less sure.", "In the reference determinant of B2GP-PLYP-D3(BJ), Mo(NtBu)⁻ is a mixture of spins (⟨S²⟩ is 4.26, against 3.75 for a pure quartet), which makes B2GP-PLYP-D3(BJ) less sure.", "In the reference determinant of B2GP-PLYP-D3(BJ), Mo(NtBu)⁺ at the neutral's structure is a mixture of spins (⟨S²⟩ is 4.17, against 3.75 for a pure quartet), which makes B2GP-PLYP-D3(BJ) less sure.", "In the reference determinant of B2GP-PLYP-D3(BJ), Mo(NtBu)⁻ at the neutral's structure is a mixture of spins (⟨S²⟩ is 4.21, against 3.75 for a pure quartet), which makes B2GP-PLYP-D3(BJ) less sure.", "In PBE0-D3(BJ) and r²SCAN-D4 the adiabatic affinity is above the vertical detachment energy, by up to 0.34 eV in electronic energy, which a method's own lowest structures and states couldn't give. These are single points on ωB97X-D3(BJ)'s, so at least one of the two values is poor there."]}, "run_times": ["search over shapes, conformers and spins, with the learned potential OrbMol-v2, 2 runs (14 to 15 atoms): 23 to 24 s each on 4 vCPUs (AMD EPYC, Intel Xeon).", "ωB97X-D3(BJ) relaxations of a neutral species, with its vibrations, and its single points in four functionals and with spin–orbit coupling, and its ions at that structure, its Hartree–Fock orbitals and its dipole in small fields, in PySCF (15 atoms): 1,207 s on 8 vCPUs (Intel Xeon).", "CCSD(T) in a quadruple-zeta basis, in PySCF, 6 runs (15 atoms): 3,464 to 8,628 s each on 16 vCPUs (AMD EPYC, Intel Xeon).", "search over the ions' shapes, conformers and spins, with the learned potential OrbMol-v2, 2 runs (14 to 15 atoms): 54 to 147 s each on 4 vCPUs (AMD EPYC).", "ωB97X-D3(BJ) relaxations of a cation, with its vibrations, and its single points in four functionals and with spin–orbit coupling, in PySCF (15 atoms): 643 s on 8 vCPUs (AMD EPYC).", "ωB97X-D3(BJ) relaxations of an anion, with its vibrations, and its single points in four functionals and with spin–orbit coupling, in PySCF (15 atoms): 1,260 s on 8 vCPUs (AMD EPYC).", "ωB97X-D3(BJ) relaxations of a neutral species, with its vibrations, and its single points in four functionals and with spin–orbit coupling, and its ions at that structure, its Hartree–Fock orbitals and its dipole in small fields, in PySCF, 2 runs (1 to 14 atoms): 51 to 732 s each on 4 vCPUs (AMD EPYC).", "CCSD(T) in a quadruple-zeta basis, in PySCF, 3 runs (1 atoms): 22 to 31 s each on 4 vCPUs (AMD EPYC).", "ωB97X-D3(BJ) relaxations of a cation, with its vibrations, and its single points in four functionals and with spin–orbit coupling, in PySCF, 2 runs (1 to 14 atoms): 43 to 588 s each on 4 vCPUs (AMD EPYC).", "ωB97X-D3(BJ) relaxations of an anion, with its vibrations, and its single points in four functionals and with spin–orbit coupling, in PySCF, 2 runs (1 to 14 atoms): 40 to 656 s each on 4 vCPUs (AMD EPYC).", "CCSD(T) in a quadruple-zeta basis, in PySCF, 6 runs (14 atoms): 559 to 909 s each on 8 vCPUs (AMD EPYC, Intel Xeon)."]}